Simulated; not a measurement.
{"formula": "Ni2MnSn", "space_group": "Fm-3m", "property": "Mössbauer parameters", "of": {"nucleus": "119Sn"}, "method": {"name": "r²SCAN", "program": "dft", "known_error": "In our tests its isomer shifts missed 27 measured ones by 0.12 mm/s on average, and its splittings were typically a quarter off, and too large for tin(II)."}, "notes": ["The parameters are for atoms at rest.", "The hyperfine field rests on the calculated magnetic order, leaves out its orbital and dipolar parts, and isn't given as a value. At Sb in Pd₂MnSb it was 15% too large (Phys. Rev. C 13, OSTI 7362589).", "The isomer shift is against CaSnO₃ or SnO₂, from the density at the nucleus by a straight line that is fitted to measured shifts. How well it ranks similar crystals hasn't been tested.", "The values leave out spin–orbit coupling.", "The remaining notes are on the crystal's structure and ground state.", "r²SCAN can give a metal moments that are too large, or that the real one lacks, and can choose the wrong order."], "structure": {"cell": {"a": 6.019}, "sites": [["Ni", "8c", 0.25, 0.25, 0.25], ["Mn", "4a", 0, 0, 0], ["Sn", "4b", 0.5, 0.5, 0.5]], "relaxed_in": "r²SCAN", "starting_structure": "a measured one from the Crystallography Open Database"}, "values": {"sites": {"Sn": {"isomer_shift_mm_per_s": 1.26, "quadrupole_splitting_mm_per_s": 0, "contact_hyperfine_field_T": null}}}, "ground_state": {"method": "r²SCAN", "program": "dft", "energy_above_hull_meV_per_atom": 10, "magnetic_order": "ferromagnetic"}, "notes_on_the_results": {"notes": ["At Sn the calculation gives a contact hyperfine field of +22.0 T, counted as positive along the crystal's net spin moment.", "By Löwdin's projections, Sn's valence shell holds 1.44 s and 3.42 p electrons. These counts move charge from anions to cations, so they compare only between sites with like neighbours, and to about 0.03 electron. In a few test crystals an s electron was worth about +3.6 mm/s of shift, and a p electron −0.4."]}, "run_times": {"this_property": ["r²SCAN single point with electric field gradients (4 atoms, 26×26×26 k-mesh, spin-polarised): 32 s on 16 vCPUs (Intel Xeon).", "r²SCAN single point with electric field gradients (4 atoms, 19×19×19 k-mesh, spin-polarised): 34 s on 4 vCPUs (Intel Xeon).", "r²SCAN single point (4 atoms, 16×16×16 k-mesh, spin-polarised): 31 s on 4 vCPUs (Intel Xeon).", "Together these used 13 vCPU-minutes."]}}